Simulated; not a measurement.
{"formula": "CuPdTeO6", "space_group": "C2/c", "property": "magnetic ground state among collinear orders", "method": {"name": "r²SCAN", "program": "dft", "known_error": "On insulators without a U in our tests, it told rightly whether a magnet has a net moment or is an antiferromagnet in 124 of 135, missed measured ordered moments by 0.4 μB on average, and gave an order to 9 of 22 that really have none. Its competing phases and elements may have used one too. Put on one zero, their energies agreed within 0.13 meV per atom in nine of ten, but about one magnetic run in fifty ended in another state."}, "notes": ["The moments are spins alone, and a site's is that within a sphere whose radius is about 0.4 of its atom's shortest bond.", "A label such as O2 counts that element's sites, in the structure's order.", "The values with spin–orbit coupling rest on a further run, with no atom moved and the spins started along c. All the others leave it out.", "r²SCAN binds monovalent Cu in oxides too weakly against divalent Cu and the metal, by about 0.1 eV for each Cu atom in our test against measurement. So it makes Cu₂O unstable against CuO and Cu, though the real one is stable."], "caution": "Some of these results are doubtful; see the notes after them.", "values": {"magnetic_order": "antiferromagnetic", "kind_of_order_is_decided_in_this_method": false, "net_moment_μB_per_formula_unit": 0.0, "site_moments_μB": {"Cu": [0.69, -0.69], "O2": [0.04, -0.04], "O3": [0.05, -0.05]}, "with_spin_orbit": {"sizes_of_spin_moments_μB": {"Cu": 0.69}}, "without_it_on_the_same_k_points": {"sizes_of_spin_moments_μB": {"Cu": 0.69}}, "list_of_orders_from_another_structure_or_filling": [{"order": "parallel spins", "energy_meV_per_magnetic_atom": 0}, {"order": "spins opposed in all of the Cu–Cu pairs at 4.41 Å and 2/3 at 5.08 Å", "energy_meV_per_magnetic_atom": 17.5}, {"order": "spins opposed in half of the Cu–Cu pairs at 4.41 Å and 2/3 at 5.08 Å", "energy_meV_per_magnetic_atom": 22}, {"order": "spins opposed in half of the Cu–Cu pairs at 4.41 Å and none at 5.08 Å", "energy_meV_per_magnetic_atom": 26}, {"order": "the ground state's order (spins opposed in all of the Cu–Cu pairs at 4.41 Å and none at 5.08 Å)", "energy_meV_per_magnetic_atom": 66}]}, "structure": {"cell": {"a": 5.23, "b": 8.584, "c": 9, "beta": 96.23}, "sites": [["Cu", "4a", 0, 0, 0], ["Pd", "4e", 0, 0.3267, 0.25], ["Te", "4e", 0, 0.6629, 0.25], ["O", "8f", 0.1288, 0.4984, 0.134], ["O", "8f", 0.1544, 0.1794, 0.6318], ["O", "8f", 0.1683, 0.1677, 0.1272]], "relaxed_in": "r²SCAN", "starting_structure": "a calculated one from the Alexandria database"}, "ground_state": {"method": "r²SCAN", "program": "dft", "energy_above_hull_meV_per_atom": 12}, "notes_on_the_results": {"notes": ["The lowest orders lie so close that the rougher and the final runs rank them differently, so the kind of order isn't decided.", "By their coarse meshes of k-points, the list's energies can be several meV off.", "The runs in the list of orders had another structure, spin state or filling of the orbitals than the ground state, so their energies don't measure the coupling of its spins.", "The crystal's relaxation began in space group P-31c with 18 atoms in the primitive cell, and didn't keep that symmetry.", "Spins are opposed in all of the Cu–Cu pairs at 4.50 Å and in none at 5.03 Å. The spins form alternating (001) layers, 4.5 Å apart.", "This is the lowest state found from 15 collinear starts. The list's distances and energies, per Cu, are from rougher runs with fewer k-points, on the structure to which parallel spins first relaxed. With the two compared states relaxed and with the full k-points, this state lies 1.9 meV per Cu below parallel spins. The list leaves out further states, from +28 up. In the list, the states at 0, +17.5, +26 and +66 are metals.", "This order ends lower than in the list, after a relaxation that strains the crystal by up to 7.6% and shifts atoms by up to 0.14 Å.", "Parallel spins gain 137 meV per Cu on leaving the crystal's symmetry, under which the electrons share a degenerate level's orbitals equally. That comes from filling some of those orbitals rather than others, together with the distortion, and mostly from the filling if the atoms hardly move. The comparison of the orders allows for it.", "Without a U, the gap in r²SCAN of a compound with moments on an open d shell can be several times too narrow."]}}